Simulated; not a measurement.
{"formula": "SrRu4Bi12", "space_group": "Im-3", "property": "Mössbauer parameters", "of": {"nucleus": "99Ru"}, "method": {"name": "r²SCAN+rVV10", "program": "dft", "known_error": "In our tests its isomer shifts missed 11 measured ones by 0.06 mm/s on average, of a range of 1.9."}, "notes": ["The parameters are for atoms at rest. Velocities are for the γ ray of 89.4 keV. The coupling is eQVzz, for the excited level's tabulated quadrupole moment Q of +231 mb (Stone, IAEA, INDC(NDS)-0833, 2021).", "The isomer shift is against Ru metal, from the density at the nucleus by a straight line that is fitted to the measured shifts of 11 sites. Four of those are complex ions, which we calculated in salts of our own choice. We haven't compared this nucleus's calculated couplings with measured ones.", "Spin–orbit coupling is left out, which can move the gradients at and beside Bi. In our tests it moved some heavy elements' by next to nothing, and Bi's in Bi₂Se₃ by over half."], "caution": "The crystal's structure or ground state is in some doubt; see the notes after the results.", "values": {"sites": {"Ru": {"isomer_shift_mm_per_s": -0.61, "quadrupole_coupling_mm_per_s": 0.31, "Vzz_1e21_V_per_m2": 3.95, "asymmetry": 0, "Vzz_axis": "along ⟨111⟩"}}}, "structure": {"cell": {"a": 9.692}, "sites": [["Sr", "2a", 0, 0, 0], ["Ru", "8c", 0.25, 0.25, 0.25], ["Bi", "24g", 0, 0.161, 0.3378]], "relaxed_in": "r²SCAN+rVV10", "starting_structure": "a guess, made by putting other elements into another crystal's structure, and relaxing or resizing it with learned potentials"}, "ground_state": {"method": "r²SCAN+rVV10", "program": "dft", "energy_above_hull_meV_per_atom": 56, "magnetic_order": "none"}, "notes_on_the_results": {"notes": ["By Löwdin's projections, Ru's d orbitals hold 7.64 electrons, and dxy + dx²−y² − (dxz + dyz)/2 − dz² is +0.02, with z along the axis of Vzz. These counts move charge from anions to cations, so they compare only between sites with like neighbours, and to about 0.03 electron. A positive imbalance makes Vzz more positive, but uneven p orbitals, which aren't counted, often outweigh it.", "The remaining notes are on the crystal's structure and ground state.", "Spin–orbit coupling takes the ground state's density of states at the Fermi level from 0.76 to 0.49 per eV per atom. So large a change may come from a sharp peak, and is then unreliable."]}, "run_times": {"this_property": ["r²SCAN+rVV10 single point with electric field gradients, 2 runs (17 atoms): 15 s (6×6×6 k-mesh) and 19 s (8×8×8 k-mesh) on 16 vCPUs (Intel Xeon).", "r²SCAN+rVV10 single point (17 atoms, 6×6×6 k-mesh): 13 s on 16 vCPUs (Intel Xeon).", "Together these used 13 vCPU-minutes."]}}